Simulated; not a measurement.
{"formula": "VMoO5", "space_group": "Cm", "property": "effective masses", "method": {"name": "r²SCAN+U without spin–orbit coupling or phonons, as the bare bands' conductivity masses, averaged over each edge's carriers at 300 K", "program": "The DFT code and BoltzTraP2 26.3.1"}, "notes": ["A carrier's mass is the harmonic mean over directions.", "The distance to the next band is the least at one k-point, among the states within 0.1 eV of the edge.", "The masses are averaged over magnetic domains.", "The moments are held in their order, which a real crystal may have lost at 300 K. Another order, even of nearly the same energy, can halve or double a heavy mass.", "Values are capped at 50 mₑ. A heavier mass is only rough, and the interpolation's noise can make it far too light.", "These masses can depend strongly on the U, and with the same U two codes differed by a quarter in one of our tests. Real carriers in such a crystal may hop as small polarons, which are left out.", "The remaining notes are on the crystal's structure and ground state.", "r²SCAN+U can choose the wrong magnetic order, or give one to a crystal that really has none.", "A U can give moments to a compound with one d electron that really has none, as it does the metal SrVO₃, and VO₂, whose ions really pair."], "caution": "Some of these results are doubtful; see the notes after them.", "values": {"electron_mass_mₑ": 2.6, "electron_masses_by_direction_mₑ": {"along b": 1.1, "along c": 4.2, "normal to the bc plane": 21}, "electron_density_of_states_mass_mₑ": 7.2, "effective_density_of_conduction_states_at_300_K_per_cm3": 4.8e+20, "distance_to_the_next_conduction_band_of_its_spin_eV": 0.1, "hole_mass_mₑ": 3.6, "hole_masses_by_direction_mₑ": {"along b": 1.5, "at 3° from c": 5.6, "at 3° from the normal to the bc plane": "over 50"}, "hole_density_of_states_mass_mₑ": 6.1, "effective_density_of_valence_states_at_300_K_per_cm3": 3.8e+20, "distance_to_the_next_valence_band_of_its_spin_eV": 1.78}, "structure": {"cell": {"a": 9.396, "b": 3.748, "c": 6.48, "beta": 131.94}, "sites": [["V", "2a", 0, 0, 0], ["Mo", "2a", 0.1272, 0, 0.675], ["O", "2a", 0.0494, 0, 0.3445], ["O", "2a", 0.2147, 0, 0.1134], ["O", "2a", 0.4149, 0, 0.9339], ["O", "2a", 0.6853, 0, 0.7521], ["O", "2a", 0.916, 0, 0.619]], "relaxed_in": "r²SCAN+U (U = 1 eV on V and 2.7 eV on Mo)", "starting_structure": "a calculated one from the Materials Project"}, "ground_state": {"method": "r²SCAN+U", "program": "dft", "energy_above_hull_meV_per_atom": 64, "magnetic_order": "antiferromagnetic"}, "notes_on_the_results": {"notes": ["Holes: 1.54 mₑ along b, 5.62 at 3° from c and 56 at 3° from the normal to the bc plane, with a harmonic mean of 3.56. Their density-of-states mass, with all bands and valleys, is 6.15 mₑ. At the edge's own wavevector, the next band of its spin lies 2.16 eV lower. Among the states within 0.1 eV of the edge, that vertical distance falls to about 1.78 eV.", "The gap of these bands, 1.29 eV, is well under HSE06's, 2.35, but HSE06 can overstate the gaps of such compounds, so either may be the nearer.", "The magnetic cell is twice as large as the crystal's primitive cell. That folds the bands, so the next band can be the same one, brought from another wavevector.", "The remaining notes are on the crystal's structure and ground state.", "The crystal lies 64 meV per atom above another structure of this formula, one from our own calculations in space group P4/n.", "Another structure of this formula, one from the Materials Project in space group P4/n, lies 45 meV per atom below the crystal."], "on_the_method": {"known_error": "We have no test on magnets or on bands as narrow as its holes', whose masses depend strongly on the functional and the U, and whose real carriers often hop as small polarons."}}, "run_times": {"this_property": ["r²SCAN+U single point with band energies, 6 runs (14 atoms, 270 k-points, spin-polarised): from 21 s (bands at 1 k-point) to 51 s (bands at 320 k-points) on 16 vCPUs (AMD EPYC), summing to 3.8 min.", "BoltzTraP2, band interpolation and Boltzmann transport (14 atoms, 8 bands, 710 irreducible k-points): 17 s on 4 vCPUs (AMD EPYC).", "Together these used 62 vCPU-minutes."]}}